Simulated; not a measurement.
{"series": "dissociative adsorption, as the site changes (reaction: NH₃(g) → NH₂* + H*; crystal: Si; face: (001)-2×1 with rebonded SB steps; cover of the other sites: none)", "what_changes": "the site", "about": "These values are gathered from the members' own records, and the series may have further members that aren't given here. A pair of members is compared in the methods that have both. The methods disagree on it if two put it in opposite orders, each by more than any stated margin, and it's otherwise too close to tell if one is within that margin. Signs are counted likewise. A percentage is null where the mean size is within the margin. Agreement between methods doesn't show that they're right.", "quantities": [{"quantity": "the barrier from the lowest earlier minimum on the surface to the saddle, in eV", "methods_and_checks": ["Plane-wave PAW DFT on slabs in the DFT code, with no zero-point terms. A learned potential proposed the structures, r²SCAN+rVV10 converged them, and any other method is a single point on those. This sort of step missed our check against measurements. Against 3 measured activation energies of hydrides' and HCl's sticking on Si(001) and Ge(001), with zero-point terms added and the lowest of our mechanisms for each, r²SCAN+rVV10 was off by 0.33 eV on average (98% of their mean size), and too low in each. On the same structures the error was 0.26 eV (77%) in HSE06-D3(BJ), 0.21 eV (62%) in rev-vdW-DF2, 0.19 eV (57%) in RPBE. An apparent activation energy of sticking is only a rough measure of the saddle's energy from the gas. RPBE has no dispersion term, so can put a state that dispersion binds, as it does a large adsorbed molecule, far too high. The methods' agreement is therefore also counted without it."], "members": [{"member": "at the two atoms of the upper terrace's last dimer (bare Si and bare Si)", "note": "Its own record lists a doubt.", "r²SCAN+rVV10": 1.09, "HSE06-D3(BJ)": 1.16, "rev-vdW-DF2": 1.03, "RPBE": 1.03}, {"member": "at two neighbouring rebonded atoms at a step's foot (bare Si and bare Si)", "note": "Its own record lists a doubt.", "r²SCAN+rVV10": 0.62, "HSE06-D3(BJ)": 0.78, "rev-vdW-DF2": 0.68, "RPBE": 0.74}], "agreement": {"margin": 0.03, "all methods but RPBE": {"on_each_member's_sign": {"agree": 2, "disagree": 0}, "on_each_pair's_order": {"agree": 1, "disagree": 0}}, "all methods": {"on_each_member's_sign": {"agree": 2, "disagree": 0}, "on_each_pair's_order": {"agree": 1, "disagree": 0}}, "HSE06-D3(BJ) against r²SCAN+rVV10": {"on_each_member's_sign": {"agree": 2, "disagree": 0}, "on_each_pair's_order": {"agree": 1, "disagree": 0}, "mean_difference": 0.115, "mean_absolute_difference_as_percent_of_the_mean_size": 13.5, "mean_absolute_difference_in_changes_between_members_as_percent_of_their_mean_size": 19.1}, "rev-vdW-DF2 against r²SCAN+rVV10": {"on_each_member's_sign": {"agree": 2, "disagree": 0}, "on_each_pair's_order": {"agree": 1, "disagree": 0}, "mean_difference": 0.0, "mean_absolute_difference_as_percent_of_the_mean_size": 7.0, "mean_absolute_difference_in_changes_between_members_as_percent_of_their_mean_size": 25.5}, "RPBE against r²SCAN+rVV10": {"on_each_member's_sign": {"agree": 2, "disagree": 0}, "on_each_pair's_order": {"agree": 1, "disagree": 0}, "mean_difference": 0.03, "mean_absolute_difference_as_percent_of_the_mean_size": 10.5, "mean_absolute_difference_in_changes_between_members_as_percent_of_their_mean_size": 38.3}}}, {"quantity": "the largest rise on the whole way from the reactants to the products, any desorption included, in eV", "methods_and_checks": ["Plane-wave PAW DFT on slabs in the DFT code, with no zero-point terms. A learned potential proposed the structures, r²SCAN+rVV10 converged them, and any other method is a single point on those. This sort of step missed our check against measurements. Against 3 measured activation energies of hydrides' and HCl's sticking on Si(001) and Ge(001), with zero-point terms added and the lowest of our mechanisms for each, r²SCAN+rVV10 was off by 0.33 eV on average (98% of their mean size), and too low in each. On the same structures the error was 0.26 eV (77%) in HSE06-D3(BJ), 0.21 eV (62%) in rev-vdW-DF2, 0.19 eV (57%) in RPBE. An apparent activation energy of sticking is only a rough measure of the saddle's energy from the gas. RPBE has no dispersion term, so can put a state that dispersion binds, as it does a large adsorbed molecule, far too high. The methods' agreement is therefore also counted without it."], "members": [{"member": "at the two atoms of the upper terrace's last dimer (bare Si and bare Si)", "note": "Its own record lists a doubt.", "r²SCAN+rVV10": 1.09, "HSE06-D3(BJ)": 1.16, "rev-vdW-DF2": 1.03, "RPBE": 1.03}, {"member": "at two neighbouring rebonded atoms at a step's foot (bare Si and bare Si)", "note": "Its own record lists a doubt.", "r²SCAN+rVV10": 0.62, "HSE06-D3(BJ)": 0.78, "rev-vdW-DF2": 0.68, "RPBE": 0.74}], "agreement": {"margin": 0.03, "all methods but RPBE": {"on_each_member's_sign": {"agree": 2, "disagree": 0}, "on_each_pair's_order": {"agree": 1, "disagree": 0}}, "all methods": {"on_each_member's_sign": {"agree": 2, "disagree": 0}, "on_each_pair's_order": {"agree": 1, "disagree": 0}}, "HSE06-D3(BJ) against r²SCAN+rVV10": {"on_each_member's_sign": {"agree": 2, "disagree": 0}, "on_each_pair's_order": {"agree": 1, "disagree": 0}, "mean_difference": 0.115, "mean_absolute_difference_as_percent_of_the_mean_size": 13.5, "mean_absolute_difference_in_changes_between_members_as_percent_of_their_mean_size": 19.1}, "rev-vdW-DF2 against r²SCAN+rVV10": {"on_each_member's_sign": {"agree": 2, "disagree": 0}, "on_each_pair's_order": {"agree": 1, "disagree": 0}, "mean_difference": 0.0, "mean_absolute_difference_as_percent_of_the_mean_size": 7.0, "mean_absolute_difference_in_changes_between_members_as_percent_of_their_mean_size": 25.5}, "RPBE against r²SCAN+rVV10": {"on_each_member's_sign": {"agree": 2, "disagree": 0}, "on_each_pair's_order": {"agree": 1, "disagree": 0}, "mean_difference": 0.03, "mean_absolute_difference_as_percent_of_the_mean_size": 10.5, "mean_absolute_difference_in_changes_between_members_as_percent_of_their_mean_size": 38.3}}}, {"quantity": "the saddle's energy from the gas, in eV", "methods_and_checks": ["Plane-wave PAW DFT on slabs in the DFT code, with no zero-point terms. A learned potential proposed the structures, r²SCAN+rVV10 converged them, and any other method is a single point on those. This sort of step missed our check against measurements. Against 3 measured activation energies of hydrides' and HCl's sticking on Si(001) and Ge(001), with zero-point terms added and the lowest of our mechanisms for each, r²SCAN+rVV10 was off by 0.33 eV on average (98% of their mean size), and too low in each. On the same structures the error was 0.26 eV (77%) in HSE06-D3(BJ), 0.21 eV (62%) in rev-vdW-DF2, 0.19 eV (57%) in RPBE. An apparent activation energy of sticking is only a rough measure of the saddle's energy from the gas. RPBE has no dispersion term, so can put a state that dispersion binds, as it does a large adsorbed molecule, far too high. The methods' agreement is therefore also counted without it."], "members": [{"member": "at the two atoms of the upper terrace's last dimer (bare Si and bare Si)", "note": "Its own record lists a doubt.", "r²SCAN+rVV10": -0.51, "HSE06-D3(BJ)": -0.47, "rev-vdW-DF2": -0.4, "RPBE": -0.05}, {"member": "at two neighbouring rebonded atoms at a step's foot (bare Si and bare Si)", "note": "Its own record lists a doubt.", "r²SCAN+rVV10": -1.05, "HSE06-D3(BJ)": -0.95, "rev-vdW-DF2": -0.82, "RPBE": -0.41}], "agreement": {"margin": 0.03, "all methods but RPBE": {"on_each_member's_sign": {"agree": 2, "disagree": 0}, "on_each_pair's_order": {"agree": 1, "disagree": 0}}, "all methods": {"on_each_member's_sign": {"agree": 2, "disagree": 0}, "on_each_pair's_order": {"agree": 1, "disagree": 0}}, "HSE06-D3(BJ) against r²SCAN+rVV10": {"on_each_member's_sign": {"agree": 2, "disagree": 0}, "on_each_pair's_order": {"agree": 1, "disagree": 0}, "mean_difference": 0.07, "mean_absolute_difference_as_percent_of_the_mean_size": 9.0, "mean_absolute_difference_in_changes_between_members_as_percent_of_their_mean_size": 11.1}, "rev-vdW-DF2 against r²SCAN+rVV10": {"on_each_member's_sign": {"agree": 2, "disagree": 0}, "on_each_pair's_order": {"agree": 1, "disagree": 0}, "mean_difference": 0.17, "mean_absolute_difference_as_percent_of_the_mean_size": 21.8, "mean_absolute_difference_in_changes_between_members_as_percent_of_their_mean_size": 22.2}, "RPBE against r²SCAN+rVV10": {"on_each_member's_sign": {"agree": 2, "disagree": 0}, "on_each_pair's_order": {"agree": 1, "disagree": 0}, "mean_difference": 0.55, "mean_absolute_difference_as_percent_of_the_mean_size": 70.5, "mean_absolute_difference_in_changes_between_members_as_percent_of_their_mean_size": 33.3}}}, {"quantity": "the adsorption energy, in eV", "methods_and_checks": ["Plane-wave PAW DFT on slabs in the DFT code, with no zero-point terms. A learned potential proposed the structures, r²SCAN+rVV10 converged them, and any other method is a single point on those. This sort of step missed our check against measurements. Against 3 measured activation energies of hydrides' and HCl's sticking on Si(001) and Ge(001), with zero-point terms added and the lowest of our mechanisms for each, r²SCAN+rVV10 was off by 0.33 eV on average (98% of their mean size), and too low in each. On the same structures the error was 0.26 eV (77%) in HSE06-D3(BJ), 0.21 eV (62%) in rev-vdW-DF2, 0.19 eV (57%) in RPBE. An apparent activation energy of sticking is only a rough measure of the saddle's energy from the gas. RPBE has no dispersion term, so can put a state that dispersion binds, as it does a large adsorbed molecule, far too high. The methods' agreement is therefore also counted without it."], "members": [{"member": "at the two atoms of the upper terrace's last dimer (bare Si and bare Si)", "note": "Its own record lists a doubt.", "r²SCAN+rVV10": -1.6, "HSE06-D3(BJ)": -1.63, "rev-vdW-DF2": -1.42, "RPBE": -1.08}, {"member": "at two neighbouring rebonded atoms at a step's foot (bare Si and bare Si)", "note": "Its own record lists a doubt.", "r²SCAN+rVV10": -1.67, "HSE06-D3(BJ)": -1.73, "rev-vdW-DF2": -1.5, "RPBE": -1.15}], "agreement": {"margin": 0.03, "all methods but RPBE": {"on_each_member's_sign": {"agree": 2, "disagree": 0}, "on_each_pair's_order": {"agree": 1, "disagree": 0}}, "all methods": {"on_each_member's_sign": {"agree": 2, "disagree": 0}, "on_each_pair's_order": {"agree": 1, "disagree": 0}}, "HSE06-D3(BJ) against r²SCAN+rVV10": {"on_each_member's_sign": {"agree": 2, "disagree": 0}, "on_each_pair's_order": {"agree": 1, "disagree": 0}, "mean_difference": -0.045, "mean_absolute_difference_as_percent_of_the_mean_size": 2.8, "mean_absolute_difference_in_changes_between_members_as_percent_of_their_mean_size": 42.9}, "rev-vdW-DF2 against r²SCAN+rVV10": {"on_each_member's_sign": {"agree": 2, "disagree": 0}, "on_each_pair's_order": {"agree": 1, "disagree": 0}, "mean_difference": 0.175, "mean_absolute_difference_as_percent_of_the_mean_size": 10.7, "mean_absolute_difference_in_changes_between_members_as_percent_of_their_mean_size": 14.3}, "RPBE against r²SCAN+rVV10": {"on_each_member's_sign": {"agree": 2, "disagree": 0}, "on_each_pair's_order": {"agree": 1, "disagree": 0}, "mean_difference": 0.52, "mean_absolute_difference_as_percent_of_the_mean_size": 31.8, "mean_absolute_difference_in_changes_between_members_as_percent_of_their_mean_size": 0.0}}}, {"quantity": "the reaction energy, in eV", "methods_and_checks": ["Plane-wave PAW DFT on slabs in the DFT code, with no zero-point terms. A learned potential proposed the structures, r²SCAN+rVV10 converged them, and any other method is a single point on those. This sort of step missed our check against measurements. Against 3 measured activation energies of hydrides' and HCl's sticking on Si(001) and Ge(001), with zero-point terms added and the lowest of our mechanisms for each, r²SCAN+rVV10 was off by 0.33 eV on average (98% of their mean size), and too low in each. On the same structures the error was 0.26 eV (77%) in HSE06-D3(BJ), 0.21 eV (62%) in rev-vdW-DF2, 0.19 eV (57%) in RPBE. An apparent activation energy of sticking is only a rough measure of the saddle's energy from the gas. RPBE has no dispersion term, so can put a state that dispersion binds, as it does a large adsorbed molecule, far too high. The methods' agreement is therefore also counted without it."], "members": [{"member": "at the two atoms of the upper terrace's last dimer (bare Si and bare Si)", "note": "Its own record lists a doubt.", "r²SCAN+rVV10": -2.22, "HSE06-D3(BJ)": -2.16, "rev-vdW-DF2": -1.98, "RPBE": -1.66}, {"member": "at two neighbouring rebonded atoms at a step's foot (bare Si and bare Si)", "note": "Its own record lists a doubt.", "r²SCAN+rVV10": -2.61, "HSE06-D3(BJ)": -2.52, "rev-vdW-DF2": -2.31, "RPBE": -1.94}], "agreement": {"margin": 0.03, "all methods but RPBE": {"on_each_member's_sign": {"agree": 2, "disagree": 0}, "on_each_pair's_order": {"agree": 1, "disagree": 0}}, "all methods": {"on_each_member's_sign": {"agree": 2, "disagree": 0}, "on_each_pair's_order": {"agree": 1, "disagree": 0}}, "HSE06-D3(BJ) against r²SCAN+rVV10": {"on_each_member's_sign": {"agree": 2, "disagree": 0}, "on_each_pair's_order": {"agree": 1, "disagree": 0}, "mean_difference": 0.075, "mean_absolute_difference_as_percent_of_the_mean_size": 3.1, "mean_absolute_difference_in_changes_between_members_as_percent_of_their_mean_size": 7.7}, "rev-vdW-DF2 against r²SCAN+rVV10": {"on_each_member's_sign": {"agree": 2, "disagree": 0}, "on_each_pair's_order": {"agree": 1, "disagree": 0}, "mean_difference": 0.27, "mean_absolute_difference_as_percent_of_the_mean_size": 11.2, "mean_absolute_difference_in_changes_between_members_as_percent_of_their_mean_size": 15.4}, "RPBE against r²SCAN+rVV10": {"on_each_member's_sign": {"agree": 2, "disagree": 0}, "on_each_pair's_order": {"agree": 1, "disagree": 0}, "mean_difference": 0.615, "mean_absolute_difference_as_percent_of_the_mean_size": 25.5, "mean_absolute_difference_in_changes_between_members_as_percent_of_their_mean_size": 28.2}}}]}